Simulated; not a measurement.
{"formula": "Sr2In12Ga", "space_group": "P4/nbm", "property": "relaxed structure and formation energy", "method": {"name": "r²SCAN", "program": "dft", "known_error": "On alloys and other crystals with few anions or none in our tests, it missed measured formation enthalpies by 0.05 eV per atom and volumes by 1.5% on average. Its competing phases and elements may have used any of our builds. Put on one zero, their energies agreed within 0.13 meV per atom in nine of ten, but about one magnetic run in fifty ended in another state."}, "notes": ["A learned potential took the relaxation's first steps, and DFT finished it. No distortion of lower symmetry was looked for, except any that an order of spins or orbitals brings, so the crystal may be unstable against one.", "The hull is built from a list of measured and predicted phases of these elements, in the same method. Most of those were relaxed by a learned potential and then loosely by DFT, which in a few left the potential's cell as it was.", "The states at the Fermi level are averaged over about 0.1 eV.", "A label such as In1 counts that element's sites, in the structure's order.", "The formation energy is relative to fcc Sr (ferromagnetic in r²SCAN, unlike the real metal; the moments lower that metal by about 8 meV per Sr atom), tetragonal In and α-Ga.", "Our list of phases has no other structure of this formula, so none was compared."], "values": {"formation_energy_eV_per_atom": -0.272, "energy_above_hull_meV_per_atom": 10, "cohesive_energy_eV_per_atom": 2.62, "band_gap_eV": 0.0, "states_at_fermi_level_per_eV_per_atom": 0.24, "unenhanced_sommerfeld_coefficient_mJ_per_K2_per_mol_of_atoms": 0.57, "density_g_per_cm3": 6.41, "volume_Å3_per_atom": 28.04, "magnetic_order": "none", "dimensions_of_bonding": 3, "is_polar": false, "nearest_neighbours_Å": {"In–In": 2.82, "In–Ga": 2.89, "Sr–In": 3.56}, "neighbours": {"Sr": "14 In at 3.56 to 3.86 Å", "In1": "5 In (1 at 2.82 and 4 at 2.96 Å) and 4 Sr at 3.67 Å", "In2": "5 In (1 at 2.82 and 4 at 2.99 Å) and 4 Sr at 3.86 Å", "In3": "2 Ga at 2.89 Å, 7 In (2 at 2.96, 1 at 3.02 and 4 at 3.48 Å) and 2 Sr at 3.72 Å", "In4": "10 In at 2.91 to 3.67 Å and 1 Sr at 3.56 Å", "Ga": "8 In at 2.89 Å [cube]"}, "lowest_mixture_of_other_formulas": [{"formula": "SrIn6", "space_group": "P4/nbm", "share_of_atoms": 0.817, "formation_energy_eV_per_atom": -0.297, "structure_is_from": "Alexandria"}, {"formula": "In", "share_of_atoms": 0.1}, {"formula": "SrGa4", "space_group": "I4/mmm", "share_of_atoms": 0.083, "formation_energy_eV_per_atom": -0.479, "structure_is_from": "the Materials Project"}], "energy_above_that_mixture_meV_per_atom": 10}, "structure": {"origin_choice": 2, "cell": {"a": 6.968, "c": 17.324}, "sites": [["Sr", "4h", 0.75, 0.25, 0.2483], ["In", "4g", 0.25, 0.25, 0.1816], ["In", "4g", 0.25, 0.25, 0.3444], ["In", "8m", 0.0001, 0.9999, 0.0871], ["In", "8m", 0.0825, 0.9175, 0.5698], ["Ga", "2c", 0.75, 0.25, 0]], "relaxed_in": "r²SCAN", "before_relaxation": {"source": "a calculated one from the Alexandria database", "space_group": "P4/nbm", "origin_choice": 2, "cell": {"a": 6.936, "c": 18.053}, "sites": [["Sr", "4h", 0.75, 0.25, 0.255], ["In", "4g", 0.25, 0.25, 0.1875], ["In", "4g", 0.25, 0.25, 0.3458], ["In", "8m", 0.0002, 0.9998, 0.0899], ["In", "8m", 0.083, 0.917, 0.5679], ["Ga", "2c", 0.75, 0.25, 0]]}}, "notes_on_the_results": {"notes": ["No moments survive from a start with parallel spins."]}, "run_times": {"relaxation_and_ground_state": ["The learned potential PET-MAD, first guess at the structure, which DFT may not use (30 atoms): 16 s on 4 vCPUs (AMD EPYC).", "r²SCAN single point, 2 runs (30 atoms): 41 s (36 k-points, light settings) and 67 s (16 k-points, spin-polarised) on 4 vCPUs (Intel Xeon).", "r²SCAN single point, 2 runs (30 atoms): 23 s (36 k-points, spin-polarised, light settings) and 30 s (100 k-points) on 16 vCPUs (Intel Xeon).", "r²SCAN relaxation (30 atoms, 64 k-points, 5 steps): 53 s on 16 vCPUs (Intel Xeon).", "r²SCAN single point with band energies (30 atoms, 64 k-points, bands at 40 k-points): 82 s on 16 vCPUs (Intel Xeon).", "Together these used 58 vCPU-minutes."]}}